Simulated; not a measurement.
{"formula": "Re2O7", "space_group": "P2_12_12_1", "property": "relaxed structure and ground state", "method": {"name": "r²SCAN", "program": "dft", "spin_orbit_shift_from": {"band gap": "r²SCAN+SOC", "formation energy": "r²SCAN+SOC"}, "in_general": "The crystal is relaxed with density functional theory in a plane-wave PAW code, using r²SCAN, a meta-GGA functional, with spin. DFT starts from a learned potential's guess (PET-MAD or PET-OMat) where that lies near the starting structure, and from the starting structure too where the guess goes far. A few collinear magnetic orders are tried wherever a moment survives, and the relaxation keeps the starting symmetry unless such an order lowers it. All this is at 0 K, for perfectly ordered crystals, without zero-point energy, spin–orbit coupling, a Hubbard U or long-range dispersion forces."}, "caution": "Some of these results are doubtful; see the notes after them.", "values": {"volume_Å3_per_atom": 14.7, "density_g_per_cm3": 6.08, "formation_energy_eV_per_atom": -1.64, "cohesive_energy_eV_per_atom": 5.53, "band_gap_eV": 3.24, "least_direct_gap_eV": 3.24, "formation_energy_with_spin_orbit_eV_per_atom": -1.622, "band_gap_with_spin_orbit_eV": 3.07, "magnetic_order": "none"}, "structure": {"cell": {"a": 5.476, "b": 12.582, "c": 15.364}, "sites": [["Re", "4a", 0.0641, 0.2338, 0.1375], ["Re", "4a", 0.065, 0.473, 0.867], ["Re", "4a", 0.1741, 0.0251, 0.8586], ["Re", "4a", 0.1861, 0.7821, 0.1371], ["O", "4a", 0.0044, 0.2588, 0.2722], ["O", "4a", 0.0101, 0.5015, 0.734], ["O", "4a", 0.0135, 0.2123, 0.0306], ["O", "4a", 0.0067, 0.4438, 0.9724], ["O", "4a", 0.0493, 0.7423, 0.0439], ["O", "4a", 0.0294, 0.9892, 0.9514], ["O", "4a", 0.056, 0.2899, 0.6512], ["O", "4a", 0.0701, 0.0492, 0.3483], ["O", "4a", 0.2249, 0.0823, 0.6318], ["O", "4a", 0.2309, 0.8402, 0.3609], ["O", "4a", 0.239, 0.423, 0.3741], ["O", "4a", 0.2391, 0.6316, 0.3365], ["O", "4a", 0.2403, 0.8723, 0.6644], ["O", "4a", 0.2582, 0.3388, 0.1368]], "relaxed_in": "r²SCAN", "starting_structure": "a measured one from the Crystallography Open Database", "before_relaxation": {"space_group": "P2_12_12_1", "cell": {"a": 5.448, "b": 12.508, "c": 15.196}, "sites": [["Re", "4a", 0.0629, 0.2326, 0.1363], ["Re", "4a", 0.0656, 0.4749, 0.8697], ["Re", "4a", 0.1745, 0.0262, 0.8573], ["Re", "4a", 0.192, 0.7803, 0.1365], ["O", "4a", 0.011, 0.2522, 0.2725], ["O", "4a", 0.013, 0.5006, 0.7349], ["O", "4a", 0.017, 0.2157, 0.0273], ["O", "4a", 0.019, 0.4482, 0.9747], ["O", "4a", 0.033, 0.7372, 0.0437], ["O", "4a", 0.037, 0.9853, 0.9504], ["O", "4a", 0.042, 0.2904, 0.65], ["O", "4a", 0.079, 0.052, 0.3421], ["O", "4a", 0.217, 0.0837, 0.6313], ["O", "4a", 0.231, 0.8386, 0.3622], ["O", "4a", 0.234, 0.4191, 0.3822], ["O", "4a", 0.238, 0.6261, 0.3375], ["O", "4a", 0.245, 0.8753, 0.6628], ["O", "4a", 0.25, 0.3394, 0.1359]]}}, "measured": ["Measured at an unlisted temperature: a = 5.448 Å, b = 12.508 Å and c = 15.196 Å (Krebs et al., Inorganic Chemistry 8, 436, 1969; COD 4343785). The relaxed volume is 2.2% larger. In the measured cell, the relaxed fractional coordinates put every atom within 0.14 Å of its measured place."], "notes_on_the_results": {"notes": ["Relaxed Re₂O₇: space group P2_12_12_1, 72 atoms in the primitive cell, 14.70 Å³ per atom, 6.08 g/cm³", "Neighbours: Re1 and Re2 have 6 O (3 at 1.69 to 1.76 and 3 at 2.10 to 2.15 Å) [ReO₆ octahedron, uneven bonds, angles 77 to 103°]. Re3 and Re4 have 4 O at 1.69 to 1.78 Å [ReO₄ tetrahedron]. O1, O2, O9, O10, O12 and O13 have 2 Re (1 at 1.76 to 1.78 and 1 at 2.10 to 2.15 Å) (147 to 153° apart). O3, O4, O5, O6, O7, O8, O11 and O14 have 1 Re at 1.69 to 1.70 Å. The shortest Re–Re distance is 3.71 Å.", "The strongest bonds, judged by their lengths, form layers, and the shortest contact between those is O–O at 2.99 Å.", "Formation energy: −1.640 eV per atom, from hcp Re (space group P6_3/mmc) and O₂ molecules.", "Magnetism: no moments survive from a start with parallel spins.", "Band gap (r²SCAN): 3.24 eV, direct, at Γ.", "Band gap in r²SCAN, with spin–orbit coupling: 3.07 eV, against 3.24 eV without it. The edges weren't searched for, so the gap with it may be narrower. With it the gap is direct, or nearly so.", "In r²SCAN the coupling raises the formation energy by 0.018 eV per atom, to −1.622."], "on_the_method": {"caveats": ["The edges weren't searched for, so the gap with spin–orbit coupling may be narrower. With it the gap is direct, or nearly so."]}}, "run_times": {"this_calculation": ["The learned potential PET-MAD, first guess at the structure, which DFT may not use (72 atoms): 17 s on 4 vCPUs (Intel Xeon).", "r²SCAN single point (72 atoms, 12 k-points, spin-polarised): 43 s on 16 vCPUs (AMD EPYC).", "r²SCAN single point (72 atoms, 6 k-points): 31 s on 4 vCPUs (AMD EPYC).", "r²SCAN relaxation, 2 runs (72 atoms): 45 s (40 k-points, 2 steps) and 75 s (12 k-points, 9 steps) on 16 vCPUs (AMD EPYC).", "r²SCAN single point with band energies, 2 runs (72 atoms, 12 k-points): 30 s (bands at 4 k-points) and 76 s (bands at 39 k-points) on 16 vCPUs (AMD EPYC).", "r²SCAN+SOC single point with band energies (72 atoms, 6 k-points, bands at 8 k-points): 69 s on 16 vCPUs (AMD EPYC).", "Together these used 93 vCPU-minutes."]}}